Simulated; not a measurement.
{"material": "amorphous SiO₂/largely crystalline HfO₂ with an oxide layer of 50% Al and 50% Po", "family": "dipole layers between amorphous silica and largely crystalline hafnia", "design": {"dopant": "Al", "codopant": "Po", "share": 50}, "added_cations_1e14_per_cm2": {"Al": 3.63, "Po": 3.63}, "method": "Learned potentials made this structure. NEP89 quenched the two films, and PET-MAD relaxed them, and then, with every mass set to 25 u, melted the middle of the stack at 5000 K, held it at 3200 K for 4.5 ps, cooled it to 1400 K in 9 ps and then to 100 K, and relaxed it. r²SCAN at 500 eV (PAW, Γ point, dipole correction) then relaxed it for up to 12 steps, towards 0.12 eV/Å. Atoms tagged 0 stayed where the potentials put them, and those tagged 2 moved as one body. The undoped stacks' and crystalline oxides' values were calculated beforehand in the DFT code, with the same PAW files. A threshold shift is the vacuum step of a blank, which is the same stack with a layer of HfO₂, less this stack's.", "check_against_measurements": "This method missed its check: for six elements, differences between mean shifts were 0.32 V off, where 0.25 was allowed and predicting no change gives 0.44. That supports a large change's direction, and not its size. The other quantities are unchecked. Measured with Al alone, in other stacks: +40 mV for each 10¹⁴/cm² (Suarez-Segovia et al., IEEE Electron Device Letters), and +0.12 V for 0.56 nm of its oxide (Zheng et al., IEEE Transactions on Electron Devices, 2022). No measured shift was compared for Po.", "limits": "There is no silicon channel, gate metal or fixed charge, and the layer was put at the interface by hand. The potentials have no explicit long-range electrostatics. PET-MAD's energies favour large dipoles more than r²SCAN's do, so it probably exaggerates differences between layers. The slab's free faces can set its gap. The melt's height is fixed by an assumed volume for each oxide, which the added thickness mostly repeats.", "note": "This is one small glass. Its step scatters from glass to glass by 0.6 to 1.2 V, depending on the layer, so only the mean of many is a prediction. A state's shares are as the DFT code divides it among the atoms, and another division would give other shares.", "zero_of_the_shifts": "The blank only adds HfO₂ to HfO₂, which should shift nothing, yet its vacuum step lies 0.26 ± 0.05 V from that of the stack with no layer, for an unknown cause. So the zero of these shifts is unsure by about that much, and those from the blank were mostly more negative than the measured ones.", "threshold_shift_of_all_cells_V": {"mean": -0.625, "standard_error": 0.078, "cells": 123, "mean_from_the_stack_with_no_layer": -0.358}, "r2SCAN": {"vacuum_step_hafnia_less_silica_eV": -1.206, "slab_gap_eV": 3.252, "highest_filled_state_shares": {"Si": 0.0, "O": 0.95, "Hf": 0.05, "Po": 0.0, "Al": 0.0}, "lowest_empty_state_shares": {"Si": 0.02, "O": 0.48, "Hf": 0.01, "Po": 0.48, "Al": 0.0}, "threshold_shift_V": -0.42, "largest_force_left_eV_per_angstrom": 0.295, "dopants": {"Al": {"effective_coordination_number": 4.56, "oxygen_bond_angstrom": 1.845, "share_of_its_oxygens_on_Si": 0.19, "share_of_its_oxygens_on_Hf": 0.69}, "Po": {"effective_coordination_number": 3.18, "oxygen_bond_angstrom": 2.041, "share_of_its_oxygens_on_Si": 0.38, "share_of_its_oxygens_on_Hf": 0.54}}, "Si_O_Si_bridges": 43, "oxygens_on_one_Si": 11, "O_O_bonds": 0}, "structure_from_the_learned_potentials": {"cell_angstrom": [10.5, 10.5, 29.0], "elements": "Si Si O O Si O O Si O Si Si Si O O O O Si Si O O O O Si O O O O O Si O Si O O O O O Si O Si O Si O O O O O O O O O Si O Si Si Si Si O Si O O O O O Si Si O O O O O O Si O O O O O O Hf O O O O O Hf O O Hf O Hf O O Hf O O O Hf Hf O Hf Hf O O Hf O O O O Hf Hf O Hf Hf Hf O O O O Hf O O O O O O O Hf O Hf Hf O O Hf O O O O Hf Hf Hf O Hf O O Po O Al O O O O Al O O O Po Al Po O O Al O O Po O O", "tags": "1001111011100101110100101010010110101001110001111110100011100001001110101122122121122222211111211212222112122221212111122211111121222121212111221111111111111111111111", "positions_angstrom": [[8.547, 7.373, 14.176], [10.06, 7.42, 6.386], [2.42, 7.739, 7.524], [3.56, 8.119, 9.902], [2.208, 0.13, 15.003], [0.749, 3.441, 9.591], [6.556, 4.226, 10.7], [6.4, 3.985, 6.932], [5.605, 9.525, 10.408], [2.199, 1.722, 12.189], [8.759, 0.623, 11.801], [7.18, 6.887, 6.08], [9.618, 8.591, 7.438], [3.706, 2.292, 12.517], [2.889, 2.609, 8.449], [9.273, 9.606, 11.724], [10.376, 3.233, 10.966], [7.841, 4.383, 9.691], [6.654, 5.325, 5.99], [0.176, 4.885, 16.646], [2.307, 5.9, 5.729], [6.117, 7.909, 5.349], [5.23, 5.087, 11.028], [0.992, 3.598, 6.923], [4.117, 4.454, 10.056], [8.722, 7.001, 5.52], [10.314, 7.267, 10.91], [6.251, 1.048, 8.496], [8.091, 9.01, 7.803], [8.618, 6.215, 15.267], [3.432, 8.661, 8.375], [2.206, 0.888, 10.769], [1.907, 0.783, 13.541], [0.709, 1.144, 8.37], [8.865, 3.256, 10.114], [4.889, 4.062, 7.502], [9.312, 6.111, 11.386], [2.571, 5.163, 8.203], [4.986, 8.916, 5.974], [4.491, 8.428, 12.53], [1.619, 0.199, 9.382], [1.215, 8.838, 12.389], [0.806, 8.001, 5.482], [0.138, 6.085, 7.147], [6.625, 2.439, 6.351], [8.634, 3.148, 15.255], [7.366, 0.878, 10.972], [8.494, 6.691, 12.692], [9.934, 1.645, 11.447], [8.387, 5.865, 10.078], [4.806, 8.191, 10.946], [2.778, 10.134, 8.367], [0.139, 8.816, 11.215], [1.266, 2.675, 8.258], [3.678, 4.028, 8.569], [6.469, 0.862, 6.872], [5.47, 6.69, 10.865], [4.538, 3.351, 13.403], [9.984, 4.678, 11.812], [7.447, 4.266, 8.132], [7.717, 10.283, 6.816], [4.834, 8.659, 7.58], [3.55, 8.438, 5.288], [6.699, 0.04, 9.757], [1.484, 5.181, 6.977], [7.299, 7.582, 7.566], [1.248, 3.019, 12.074], [7.885, 9.541, 9.284], [8.297, 1.032, 13.36], [5.354, 0.035, 5.947], [7.276, 8.41, 14.409], [2.321, 7.546, 5.91], [6.434, 4.819, 15.909], [5.456, 2.773, 17.332], [3.57, 4.357, 23.661], [6.015, 7.852, 23.709], [7.68, 1.102, 19.945], [6.335, 6.1, 21.897], [7.452, 0.852, 22.177], [10.296, 0.709, 20.0], [3.614, 6.096, 21.701], [3.812, 0.322, 15.381], [2.394, 8.021, 20.147], [8.868, 9.599, 21.7], [7.452, 4.351, 22.183], [8.822, 7.852, 23.658], [3.569, 0.852, 23.652], [2.203, 7.849, 22.179], [6.01, 0.847, 23.702], [1.037, 4.742, 18.536], [9.332, 0.7, 17.758], [10.033, 4.337, 19.844], [8.928, 9.786, 19.471], [2.31, 6.32, 18.36], [8.816, 0.854, 23.653], [10.449, 6.56, 19.095], [8.236, 4.777, 16.597], [10.116, 6.099, 23.286], [5.057, 6.18, 17.842], [2.203, 4.351, 22.183], [4.868, 9.597, 23.28], [6.334, 2.602, 21.895], [1.088, 9.6, 21.899], [4.607, 4.574, 16.576], [1.09, 0.514, 16.095], [6.014, 4.347, 23.712], [2.981, 3.92, 17.71], [8.862, 2.605, 21.701], [4.866, 6.098, 23.288], [2.2, 0.852, 22.181], [3.613, 2.608, 21.702], [9.41, 2.458, 19.576], [7.455, 7.849, 22.182], [3.294, 2.563, 19.346], [1.084, 6.099, 21.892], [2.442, 0.64, 19.999], [2.975, 6.137, 15.855], [7.963, 9.017, 17.621], [6.442, 2.86, 19.238], [8.82, 4.357, 23.658], [3.616, 9.597, 21.696], [1.083, 2.6, 21.891], [4.994, 1.326, 19.356], [3.043, 1.173, 17.73], [2.368, 4.363, 20.122], [0.833, 2.56, 18.577], [1.085, 0.55, 18.19], [9.771, 8.426, 14.454], [10.115, 9.599, 23.288], [3.884, 5.912, 19.57], [0.765, 7.847, 23.708], [0.759, 0.852, 23.71], [4.865, 2.6, 23.287], [7.889, 6.069, 18.217], [0.763, 4.348, 23.709], [7.543, 4.344, 20.172], [3.572, 7.85, 23.651], [4.924, 0.807, 17.162], [10.114, 2.6, 23.285], [6.486, 7.662, 18.415], [8.131, 3.149, 18.046], [3.798, 9.439, 19.558], [6.339, 9.598, 21.889], [8.862, 6.102, 21.7], [8.547, 10.266, 16.075], [2.124, 8.9, 14.983], [3.139, 7.942, 16.213], [4.979, 7.696, 19.848], [5.297, 9.52, 18.129], [0.208, 9.164, 18.647], [2.642, 8.777, 17.748], [1.264, 7.742, 18.798], [0.665, 9.493, 9.858], [3.825, 3.803, 14.798], [6.567, 0.308, 15.911], [1.529, 4.868, 15.043], [0.912, 8.139, 13.908], [7.87, 3.073, 13.446], [4.85, 4.061, 19.643], [5.925, 2.58, 13.832], [8.914, 5.779, 19.769], [0.968, 6.396, 13.938], [4.776, 8.174, 15.575], [5.448, 9.407, 14.16], [7.742, 8.028, 19.999], [4.845, 4.717, 12.566]]}, "structure_after_r2SCAN": {"cell_angstrom": [10.5, 10.5, 29.0], "elements": "Si Si O O Si O O Si O Si Si Si O O O O Si Si O O O O Si O O O O O Si O Si O O O O O Si O Si O Si O O O O O O O O O Si O Si Si Si Si O Si O O O O O Si Si O O O O O O Si O O O O O O Hf O O O O O Hf O O Hf O Hf O O Hf O O O Hf Hf O Hf Hf O O Hf O O O O Hf Hf O Hf Hf Hf O O O O Hf O O O O O O O Hf O Hf Hf O O Hf O O O O Hf Hf Hf O Hf O O Po O Al O O O O Al O O O Po Al Po O O Al O O Po O O", "tags": "1001111011100101110100101010010110101001110001111110100011100001001110101122122121122222211111211212222112122221212111122211111121222121212111221111111111111111111111", "positions_angstrom": [[8.496, 7.585, 13.969], [10.06, 7.42, 6.386], [2.42, 7.739, 7.524], [3.533, 8.112, 9.894], [2.133, 0.081, 14.851], [0.715, 3.474, 9.554], [6.576, 4.287, 10.708], [6.4, 3.985, 6.932], [5.568, 9.557, 10.425], [2.18, 1.709, 12.094], [8.807, 0.617, 11.72], [7.18, 6.887, 6.08], [9.618, 8.591, 7.438], [3.708, 2.251, 12.335], [2.889, 2.609, 8.449], [9.295, 9.595, 11.639], [10.381, 3.236, 10.937], [7.847, 4.4, 9.676], [6.654, 5.325, 5.99], [0.072, 5.013, 16.19], [2.307, 5.9, 5.729], [6.117, 7.909, 5.349], [5.223, 5.128, 10.995], [0.992, 3.598, 6.923], [4.127, 4.451, 10.043], [8.722, 7.001, 5.52], [10.381, 7.251, 10.836], [6.251, 1.048, 8.496], [8.091, 9.01, 7.803], [8.467, 6.5, 15.118], [3.432, 8.661, 8.375], [2.181, 0.878, 10.694], [1.858, 0.751, 13.391], [0.709, 1.144, 8.37], [8.826, 3.253, 10.16], [4.889, 4.062, 7.502], [9.345, 6.137, 11.322], [2.571, 5.163, 8.203], [4.986, 8.916, 5.974], [4.437, 8.386, 12.496], [1.6, 0.178, 9.338], [1.264, 8.882, 12.266], [0.806, 8.001, 5.482], [0.138, 6.085, 7.147], [6.625, 2.439, 6.351], [8.569, 3.41, 14.884], [7.382, 0.878, 10.943], [8.461, 6.778, 12.54], [9.996, 1.602, 11.308], [8.448, 5.867, 9.995], [4.78, 8.199, 10.924], [2.778, 10.134, 8.367], [0.164, 8.809, 11.126], [1.266, 2.675, 8.258], [3.678, 4.028, 8.569], [6.469, 0.862, 6.872], [5.478, 6.716, 10.806], [4.496, 3.314, 13.252], [9.961, 4.682, 11.795], [7.447, 4.266, 8.132], [7.717, 10.283, 6.816], [4.834, 8.659, 7.58], [3.55, 8.438, 5.288], [6.679, 0.035, 9.752], [1.484, 5.181, 6.977], [7.299, 7.582, 7.566], [1.238, 3.03, 12.039], [7.848, 9.515, 9.285], [8.36, 1.128, 13.25], [5.354, 0.035, 5.947], [7.247, 8.664, 14.087], [2.321, 7.546, 5.91], [6.267, 4.998, 15.526], [5.296, 3.017, 17.005], [3.373, 4.63, 23.256], [5.818, 8.125, 23.304], [7.493, 1.342, 19.558], [6.138, 6.373, 21.492], [7.255, 1.125, 21.772], [10.116, 0.991, 19.66], [3.417, 6.37, 21.296], [3.724, 0.384, 15.16], [2.272, 8.122, 19.736], [8.672, 9.872, 21.295], [7.255, 4.624, 21.778], [8.626, 8.125, 23.253], [3.372, 1.126, 23.247], [2.006, 8.122, 21.774], [5.813, 1.12, 23.297], [0.831, 5.046, 18.086], [9.186, 0.997, 17.398], [9.792, 4.64, 19.343], [8.751, 10.073, 19.122], [2.099, 6.729, 17.648], [8.619, 1.127, 23.248], [10.282, 6.849, 18.677], [8.038, 4.952, 16.255], [9.92, 6.372, 22.881], [4.719, 6.57, 17.36], [2.006, 4.624, 21.778], [4.671, 9.87, 22.875], [6.137, 2.875, 21.49], [0.892, 9.873, 21.494], [4.44, 4.776, 16.22], [0.935, 0.522, 15.828], [5.817, 4.62, 23.307], [2.767, 4.227, 17.326], [8.665, 2.878, 21.296], [4.668, 6.371, 22.883], [2.003, 1.125, 21.776], [3.416, 2.881, 21.297], [9.223, 2.729, 19.187], [7.258, 8.122, 21.777], [3.078, 2.878, 18.951], [0.887, 6.372, 21.486], [2.263, 0.899, 19.6], [2.966, 6.144, 15.304], [7.855, 9.246, 17.262], [6.226, 3.145, 18.918], [8.624, 4.63, 23.253], [3.419, 9.87, 21.291], [0.886, 2.873, 21.486], [4.771, 1.63, 19.034], [2.879, 1.535, 17.329], [2.146, 4.768, 19.683], [0.682, 2.853, 18.243], [0.935, 0.832, 17.873], [9.767, 8.57, 14.263], [9.918, 9.872, 22.883], [3.626, 6.274, 19.149], [0.568, 8.12, 23.303], [0.562, 1.125, 23.305], [4.668, 2.873, 22.882], [7.636, 6.306, 17.845], [0.566, 4.621, 23.304], [7.342, 4.613, 19.784], [3.375, 8.124, 23.246], [4.781, 1.084, 16.841], [9.917, 2.873, 22.88], [6.315, 7.943, 17.998], [7.893, 3.365, 17.682], [3.676, 9.714, 19.198], [6.142, 9.871, 21.484], [8.665, 6.375, 21.295], [8.425, 10.505, 15.754], [2.112, 8.866, 14.889], [3.136, 7.824, 16.22], [4.833, 7.948, 19.458], [5.234, 9.86, 17.873], [0.06, 9.458, 18.31], [2.623, 9.141, 17.502], [1.083, 8.047, 18.4], [0.64, 9.466, 9.748], [3.698, 3.687, 14.604], [6.459, 0.533, 15.625], [1.438, 4.904, 14.641], [0.908, 8.165, 13.774], [7.78, 3.114, 13.137], [4.639, 4.42, 19.181], [5.908, 2.578, 13.643], [8.709, 6.106, 19.37], [0.811, 6.437, 13.629], [4.774, 8.269, 15.502], [5.324, 9.478, 14.038], [7.584, 8.258, 19.601], [4.808, 4.737, 12.512]]}, "run_times": ["melt and quench of 2 cells with the learned potential PET-MAD, 64 runs (166 atoms): 2,505 to 5,119 s each on 4 vCPUs (AMD EPYC, Intel Xeon).", "r²SCAN relaxation, 127 runs (166 atoms): 404 to 3,787 s each on 16 vCPUs (AMD EPYC, Intel Xeon).", "HSE06 single point, 4 runs (166 atoms): 652 to 1,815 s each on 16 vCPUs (AMD EPYC, Intel Xeon)."]}